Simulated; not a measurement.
{"formula": "MoSe2", "space_group": "P6_3/mmc", "property": "the gap and the moments in a hybrid functional", "method": {"name": "a hybrid functional, starting from the crystal as relaxed in r²SCAN+rVV10", "program": "dft", "settings": {"hybrid": "B3LYP"}, "run_in": "B3LYP", "as_run": ["The DFT code calculated the crystal as relaxed in r²SCAN+rVV10, with no atom moved, in B3LYP, which has 20% exact exchange at every range, with parameters fitted to molecules."], "in_general": "Bands and any moments are made self-consistent in the hybrid from the ground state's magnetic order, with atoms held and without spin–orbit coupling. The less a crystal screens, the more exact exchange it needs. In our tests against 125 nonmagnetic solids' measured gaps, HSE06 was mostly nearer where PBE0 gave under 5 eV, which averaged 0.5 too wide. PBE0 was nearer above. Beyond 6.5 eV both fell short. The DFT code gives the levels and the moments, and our own scripts find the band edges among them."}, "notes": ["The DFT code calculated the crystal as relaxed in r²SCAN+rVV10, with no atom moved, in B3LYP, which has 20% exact exchange at every range, with parameters fitted to molecules."], "structure": {"cell": {"a": 3.305, "c": 13.092}, "sites": [["Mo", "2c", "1/3", "2/3", 0.25], ["Se", "4f", "1/3", "2/3", 0.6234]], "relaxed_in": "r²SCAN+rVV10", "starting_structure": "a calculated one from the Materials Project"}, "values": {"band_gap_by_B3LYP_in_eV": 1.84}, "notes_on_the_results": {"notes": ["Band gap (B3LYP): 1.84 eV, indirect, from Γ to a point near k = (0.18, 0.18, 0). The least direct gap is 2.24 eV, at K. r²SCAN+rVV10's own gap is 0.98 eV, and its least direct gap is 1.49 eV. Here k is in the reciprocal axes of the conventional cell."]}, "run_times": {"this_calculation": ["B3LYP single point (6 atoms, 128 k-points): 28 s on 16 vCPUs (Intel Xeon).", "B3LYP single point with band energies (6 atoms, 128 k-points, bands at 3 k-points): 45 s on 16 vCPUs (AMD EPYC).", "Together these used 19 vCPU-minutes."]}}